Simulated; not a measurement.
{"formula": "MnSnBr4", "space_group": "C2/m", "property": "magnetocrystalline anisotropy and orbital moments", "method": {"name": "r²SCAN with spin–orbit coupling, in the projected form, by second variation", "program": "dft", "known_error": "On insulators with first-row d³ or high-spin d⁵ ions in our tests, it missed the measured anisotropy by up to 0.35 meV per magnetic atom. On eight of those in the DFT code, second variation missed by up to 0.13 meV, which was half of that crystal's measured value, and gave the wrong sign for one with a tiny anisotropy. r²SCAN has no unique form for spins that can tilt. On 60 random magnets with small cells, in the DFT code but with older PAW data and coarser k-meshes, the spin–orbit part in its multicollinear form, which we trust less, differed from the projected form's by a median of 21%, and had the other sign for 6. In the projected form, second variation came within 10% of self-consistent runs for 56 of the 58 of those that had both."}, "notes": ["The anisotropy is for 0 K, and includes the dipolar energy. We haven't tested the orbital moments against measurements.", "An element's sites are numbered as they come in the structure.", "The remaining notes are on the crystal's structure and ground state.", "In our tests on five chlorides and bromides, the gap in r²SCAN with a U was up to 1.5 eV too narrow.", "r²SCAN+U+rVV10 can choose the wrong magnetic order, or give one to a crystal that really has none."], "caution": "Some of these results are doubtful; see the notes after them.", "structure": {"cell": {"a": 14.281, "b": 4.029, "c": 7.253, "beta": 118.82}, "sites": [["Mn", "2a", 0, 0, 0], ["Sn", "2d", 0, 0.5, 0.5], ["Br", "4i", 0.1278, 0, 0.8237], ["Br", "4i", 0.3777, 0, 0.7368]], "relaxed_in": "r²SCAN+U+rVV10 (U = 1.7 eV on Mn)", "starting_structure": "a calculated one from the Alexandria database"}, "values": {"anisotropy_constant_MJ_per_m3": 0.0003, "anisotropy_energy_meV_per_magnetic_atom": 0.0004, "hard_axis": "[−0.60 0 1]", "direction_is_clear_of_the_known_error": false, "orbital_moments_μB": {"spins along b": {"Mn": 0.014}, "spins along [0.48 0 1]": {"Mn": 0.015}}}, "ground_state": {"method": "r²SCAN+U+rVV10", "program": "dft", "energy_above_hull_meV_per_atom": 43, "magnetic_order": "antiferromagnetic"}, "notes_on_the_results": {"notes": ["In the calculated order, spins are parallel out to 4.03 Å, and opposed in all of the Mn–Mn pairs at 7.25 Å and in all at 7.42 Å. The real crystal's pattern can be another.", "Spin–orbit coupling is added to the collinear state by second variation. In r²SCAN the spin moments within atomic spheres are Mn ±4.52, Br2 ±0.05 μB. This calculation leaves out the U, so its moments and gap differ from the ground state's. Without spin–orbit coupling, and on a rough k-mesh, the gap is about 2.5 eV.", "The easiest direction comes out as b. Spins along [0.48 0 1] cost 0.0004 meV per magnetic atom more, and along [−0.60 0 1], the hardest, 0.1570. The barrier between the first two is K = 0.0003 MJ/m³. K is less than semilocal functionals usually miss by in an insulator, so which direction is easier isn't settled.", "In meV per magnetic atom, the energy along [0.48 0 1] less that along b is made of −0.050 from spin–orbit coupling in second variation and +0.050 from the dipolar fields between the atoms (without a sample's shape). Half the change in each element's spin–orbit energy is Mn −0.036, Sn +0.003, Br −0.016. That splits what two elements cause together equally between them, and would add up to the first part if second order were exact.", "Orbital moments are means over a site's atoms, projected on orthogonalised (Löwdin) atomic orbitals, in second variation, and positive where parallel to the atom's spin.", "The dipolar part is summed over the spin density of the run without spin–orbit coupling. It leaves out each atom's field on itself, taking an atom to be all the points that lie nearest to it. With touching spheres as the atoms, it would be +0.049 meV per magnetic atom, in place of +0.050.", "In its projected form, r²SCAN sees the spin density only along the direction that is being tested, so a tilt of the spins away from that direction has no exchange field.", "The finest k-mesh has 288 points, with a smearing of 0.05 eV. The directions are compared by their free energies at that smearing. The PAW data and the cutoff, of 528 eV, are the defaults of the DFT code."]}, "run_times": {"this_property": ["r²SCAN single point (12 atoms, 36 k-points, spin-polarised): 23 s on 4 vCPUs (Intel Xeon).", "NumPy and SciPy, dipolar sum over the spin density: 12 s on 4 vCPUs (Intel Xeon).", "r²SCAN single point with force-theorem magnetic anisotropy, continued from the converged state, 2 runs (12 atoms, 36 k-points, spin-polarised): 88 s and 4.6 min (288-point k-mesh for the non-self-consistent bands) on 4 vCPUs (Intel Xeon).", "Together these used 26 vCPU-minutes."]}}